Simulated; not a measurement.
{"formula": "CaPt4P2", "space_group": "P4_2/mnm", "property": "plasma frequency and Fermi velocity", "method": {"name": "r²SCAN", "program": "The DFT code and BoltzTraP2 26.3.1", "known_error": "In our tests on 28 metals, its plasma frequencies missed the measured ones by 13% in the median and were mostly too high, most of all in the magnets Fe and FeSn, at 1.7 and 2.6 times the measured."}, "notes": ["BoltzTraP2 interpolated the bands from 1530 irreducible k-points. The sums over the Fermi surface are at 300 K, without spin–orbit coupling. The plasma frequency is Drude's, unscreened. All electrons are taken to have one mean free path λ, which isn't calculated. Correlations that make electrons heavier are left out."], "values": {"plasma_frequency_eV": 3.6, "rms_fermi_velocity_1e5_m_per_s": 4.77, "resistivity_times_mean_free_path_1e-16_ohm_m2": 19.9, "lowest_plasma_frequency_eV": 3.53, "highest_plasma_frequency_eV": 3.72, "resistivity_times_mean_free_path_along_best_axis_1e-16_ohm_m2": 17.5, "resistivity_times_mean_free_path_along_worst_axis_1e-16_ohm_m2": 21.3}, "structure": {"cell": {"a": 7.823, "c": 3.698}, "sites": [["Ca", "2a", 0, 0, 0], ["Pt", "8i", 0.1869, 0.5661, 0], ["P", "4f", 0.2707, 0.2707, 0]], "relaxed_in": "r²SCAN", "starting_structure": "a calculated one from the Alexandria database"}, "ground_state": {"method": "r²SCAN", "program": "dft", "energy_above_hull_meV_per_atom": 121, "magnetic_order": "none"}, "notes_on_the_results": {"notes": ["The plasma frequency is 3.53 eV in the ab plane and 3.72 along c, with a root mean square of 3.60. On their own k-mesh, these sums have 0.35 states per eV and atom at the Fermi level.", "The resistivity times λ is 21.3 × 10⁻¹⁶ Ω m² in the ab plane and 17.5 along c, with a harmonic mean of 19.9."]}, "run_times": {"this_property": ["r²SCAN single point with band energies (14 atoms, 192 k-points, bands at 48 k-points): 48 s on 4 vCPUs (Intel Xeon).", "r²SCAN single point with band energies, 9 runs (14 atoms, 192 k-points): from 17 s (bands at 252 k-points) to 48 s (bands at 765 k-points) on 16 vCPUs, summing to 4.7 min.", "BoltzTraP2, band interpolation and Boltzmann transport, 5 runs (14 atoms, 6 bands): from 6 s (48 irreducible k-points) to 32 s (1,530 irreducible k-points) on 4 vCPUs (Intel Xeon), summing to 64 s.", "Together these used 82 vCPU-minutes."]}}